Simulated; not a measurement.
{"formula": "TaSbSe4", "space_group": "C2/m", "property": "one free layer's structure and bands, and the energy to peel it off the crystal", "method": {"name": "r²SCAN+rVV10", "program": "dft", "known_error": "In our tests its exfoliation energies lay within the wide scatter of measurements for three crystals and 35% under the one measurement for a fourth, and of gapless layers only graphene has been compared, whose work function it put 0.3 eV too low."}, "notes": ["The layer's values leave out spin–orbit coupling.", "The shortest contact between the crystal's layers is Se–Se.", "The layer was relaxed with about 14 Å of vacuum between its images, keeping its symmetry, and wasn't tested for distortions or unstable vibrations. Its cell is converged to about 0.3% by its stress, with any steps made between relaxations in fixed cells.", "The space group and the ground state are the bulk crystal's, as are the sizes of the errors in the later notes, though their warnings about the method hold for the layer too."], "caution": "Some of these results are doubtful; see the notes after them.", "values": {"exfoliation_energy_meV_per_Å2": 18.7, "exfoliation_energy_meV_per_atom": 79, "exfoliation_energy_from_a_better_stacking_meV_per_Å2": 19.0, "layer_band_gap_eV": 0.0, "layer_states_at_fermi_level_per_eV_per_atom": 0.2, "layer_band_overlap_eV": 0.27, "layer_work_function_eV": 5.27, "layer_magnetic_order": "none", "layer_thickness_between_outermost_nuclei_Å": 3.11, "layer_strain_when_freed_percent": -0.2, "layer_spacing_in_the_crystal_Å": 6.06, "shortest_contact_between_layers_Å": 3.6}, "structure": {"free_layer": {"layer_group_in_its_standard_setting": "p2/m11", "cell": {"a": 3.716, "b": 6.796, "gamma": 90.0}, "columns": ["element", "x", "y", "height_Å"], "atoms": [["Ta", 0.0, 0.0, 0.0], ["Sb", 0.5, 0.5, 0.0], ["Se", 0.0, 0.2998, -1.553], ["Se", 0.5, 0.8436, -1.505], ["Se", 0.5, 0.1564, 1.505], ["Se", 0.0, 0.7002, 1.553]], "relaxed_in": "r²SCAN+rVV10"}, "bulk_crystal": {"cell": {"a": 13.728, "b": 3.722, "c": 6.811, "beta": 118.04}, "sites": [["Ta", "2a", 0, 0, 0], ["Sb", "2d", 0, 0.5, 0.5], ["Se", "4i", 0.1277, 0, 0.8211], ["Se", "4i", 0.3758, 0, 0.7262]], "relaxed_in": "r²SCAN+rVV10", "starting_structure": "a calculated one from the Alexandria database"}}, "ground_state": {"method": "r²SCAN+rVV10", "program": "dft", "energy_above_hull_meV_per_atom": 21, "magnetic_order": "none"}, "notes_on_the_results": {"notes": ["By an estimate from runs of rigid layers, the crystal would gain 0.2 meV/Å² by sliding its layers to another stacking.", "The layer's bands overlap only slightly, and the method makes gaps too narrow, so the real layer may have one."]}, "run_times": {"this_property": ["r²SCAN+rVV10 single point, 11 runs (6 atoms): from 14 s (120 k-points, spin-polarised, cell with vacuum) to 29 s (1,320 k-points) on 16 vCPUs (AMD EPYC), summing to 3.8 min.", "r²SCAN+rVV10 single point, 2 runs (6 atoms, 120 k-points, cell with vacuum): 17 to 22 s each on 4 vCPUs (AMD EPYC).", "r²SCAN+rVV10 relaxation in a fixed cell, 4 runs (6 atoms, 120 k-points, cell with vacuum): from 11 s to 14 s (both of those: 4 steps) on 16 vCPUs (AMD EPYC), summing to 49 s.", "r²SCAN+rVV10 single point with band energies, 2 runs (6 atoms, 120 k-points, cell with vacuum): 11 s (bands at 65 k-points) and 15 s (bands at 176 k-points) on 16 vCPUs (AMD EPYC).", "r²SCAN+rVV10 single point with band energies (6 atoms, 120 k-points, bands at 11 k-points, cell with vacuum): 17 s on 4 vCPUs (AMD EPYC).", "Together these used 84 vCPU-minutes."]}}